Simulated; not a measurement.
{"formula": "Ba3CuNb2O9", "space_group": "C2/m", "property": "magnetic ground state among collinear orders", "method": {"name": "r²SCAN", "program": "dft", "known_error": "On insulators without a U in our tests, it told rightly whether a magnet has a net moment or is an antiferromagnet in 124 of 135, missed measured ordered moments by 0.4 μB on average, and gave an order to 9 of 22 that really have none. Its competing phases and elements may have used any of our builds. Put on one zero, their energies agreed within 0.13 meV per atom in nine of ten, but about one magnetic run in fifty ended in another state."}, "notes": ["The moments are spins alone, and a site's is that within a sphere whose radius is about 0.4 of its atom's shortest bond.", "A label such as O3 counts that element's sites, in the structure's order."], "caution": "Some of these results are doubtful; see the notes after them.", "structure": {"cell": {"a": 9.893, "b": 5.857, "c": 7.112, "beta": 92.64}, "sites": [["Ba", "2a", 0, 0, 0], ["Ba", "4i", 0.3359, 0, 0.3359], ["Cu", "2c", 0, 0, 0.5], ["Nb", "4i", 0.3295, 0, 0.8225], ["O", "2b", 0, 0.5, 0], ["O", "4e", 0.25, 0.25, 0], ["O", "4i", 0.1594, 0, 0.6723], ["O", "8j", 0.0937, 0.2628, 0.3227]], "relaxed_in": "r²SCAN", "starting_structure": "a calculated one from the Alexandria database"}, "values": {"magnetic_order": "antiferromagnetic", "kind_of_order_is_decided_in_this_method": true, "net_moment_μB_per_formula_unit": 0.0, "site_moments_μB": {"Cu": [0.7, -0.7], "O3": [0.07, -0.07]}, "list_of_orders_from_another_structure_or_filling": [{"order": "the ground state's order (spins opposed in 2/3 of the Cu–Cu pairs at 5.78 Å and all at 7.10 Å)", "energy_meV_per_magnetic_atom": -28}, {"order": "spins opposed in 2/3 of the Cu–Cu pairs at 5.78 Å and none at 7.10 Å", "energy_meV_per_magnetic_atom": -2.4}, {"order": "parallel spins", "energy_meV_per_magnetic_atom": 0}, {"order": "spins opposed in none of the Cu–Cu pairs at 5.78 Å and all at 7.10 Å", "energy_meV_per_magnetic_atom": 18.1}]}, "ground_state": {"method": "r²SCAN", "program": "dft", "energy_above_hull_meV_per_atom": 0}, "notes_on_the_results": {"notes": ["By their coarse meshes of k-points, the list's energies can be several meV off.", "In a separate calculation of its elastic constants at 0 K, a strain lowered the structure's energy, so it came out mechanically unstable. These values are for it undistorted.", "The crystal's relaxation began in space group P-3m1 with 15 atoms in the primitive cell, and didn't keep that symmetry.", "Spins are opposed in all of the Cu–Cu pairs at 5.75 Å and in none at 5.86 Å.", "This is the lowest state found from 14 collinear starts. The list's distances and energies, per Cu, are from rougher runs with fewer k-points, on the structure to which parallel spins first relaxed. With the two compared states relaxed and with the full k-points, this state lies 2.6 meV per Cu below parallel spins. The list leaves out further states, from −3.2 up. In the list, the states at 0 and +18.1 are metals.", "The starting structure's symmetry leaves electrons in a partly filled degenerate level, which this order's lower symmetry splits. Parallel spins weren't found with the same distortion, so the small difference between the two may hold more than a coupling of the spins.", "The list is from before parallel spins gained 233 meV per Cu, so its differences hold much of that gain, and aren't couplings of the spins.", "Without a U, the gap in r²SCAN of a compound with moments on an open d shell can be several times too narrow."]}}